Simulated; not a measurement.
{"formula": "Li3ScPu2Te6", "space_group": "C2/m", "property": "orbital make-up of the electronic states", "method": {"name": "r²SCAN+rVV10, with Löwdin's projections of the states", "program": "our DFT code", "known_error": "In our tests on 61 crystals, our DFT code and VASP agreed within 0.05 eV on a centre and 1 point on a share nine times in ten, but another choice of orbitals often changes a share by 10 to 60% of itself, and typically moves a centre by 0.1 eV, or by 0.3 for an early metal's d and 0.7 for a metal's p."}, "notes": ["Our DFT code projects the states on free atoms' orbitals, made orthogonal by Löwdin's method, and our own script averages over energy, so counts and shares are approximate.", "A shell's centre is the mean energy of the middle 80% of its filled states, over all its element's atoms, and its marks are the means around their 10% and 90% points. Its count includes its share of the bonds, so a formally empty shell has one too.", "Energies are from the valence-band top, and states are counted down to −12 eV, or −17 for Sc 3d, Pu 6d, Te 5s and Te 5p. A shell may have gaps between its marks, so its centre is a mean and needn't be a level. Weight in a distant band can pull a mark far out, and the centre too.", "In reality the 5f states of Pu are much changed by spin–orbit coupling and by correlation, which are left out, so their figures are only a rough guide.", "The shares of the highest filled and the lowest empty state are means over any states that are degenerate with them. Those within 0.3 eV can differ, since a flatter band nearby can outweigh that state.", "The rest of the states lies in shells that aren't named, such as most elements' outer s, or in no orbital, as between the atoms. Most metals' empty p shells aren't projected on, so their neighbours' counts and shares take in part of that weight.", "The d shells of Sc and Pu are wide enough to take in part of the neighbours' states, so their weight in the filled states can be too high.", "These states are calculated without spin–orbit coupling, which would split Te 5p.", "The remaining notes are on the crystal's structure and ground state.", "A partly filled 5f shell has several states in r²SCAN, and a calculation can end in one that is up to 0.1 eV per atom above the lowest, with another gap and another ranking of the magnetic orders.", "With moments on an open 5f shell, the gap in r²SCAN+rVV10 was typically one to two thirds of HSE06's in our tests, both without spin–orbit coupling, which may narrow them.", "With spin–orbit coupling a gap in r²SCAN+rVV10 is usually too narrow, so it needn't be nearer the real one than the gap without.", "r²SCAN+rVV10 can choose the wrong magnetic order, or give one to a crystal that really has none."], "caution": "The crystal's structure or ground state is in some doubt; see the notes after the results.", "structure": {"cell": {"a": 7.485, "b": 13.116, "c": 7.389, "beta": 110.19}, "sites": [["Li", "2a", 0, 0, 0], ["Li", "4g", 0, 0.3315, 0], ["Sc", "2d", 0, 0.5, 0.5], ["Pu", "4h", 0, 0.1667, 0.5], ["Te", "4i", 0.2675, 0, 0.7521], ["Te", "8j", 0.2432, 0.3418, 0.7541]], "relaxed_in": "r²SCAN+rVV10", "starting_structure": "a calculated one from the Alexandria database"}, "values": {"filled_shells": {"Sc 3d": {"electrons_per_atom": 1.6, "centre_eV": -2.25, "lower_mark_eV": null, "upper_mark_eV": -1.1}, "Pu 6d": {"electrons_per_atom": 2.2, "centre_eV": null, "lower_mark_eV": null, "upper_mark_eV": -1.4}, "Pu 5f": {"electrons_per_atom": 5.4, "centre_eV": -0.85, "lower_mark_eV": -1.9, "upper_mark_eV": -0.3}, "Te 5s": {"electrons_per_atom": 1.7, "centre_eV": -10.66, "lower_mark_eV": -11.1, "upper_mark_eV": -9.5}, "Te 5p": {"electrons_per_atom": 4.7, "centre_eV": -2.27, "lower_mark_eV": -3.6, "upper_mark_eV": -1.0}}, "shares_within_0.3_eV_of_the_valence_band_top_percent": {"Pu 5f": 49, "Te 5p": 43, "Pu 6d": 3, "Sc 3d": 3, "the rest": 2}, "shares_within_0.3_eV_of_the_conduction_band_bottom_percent": {"Pu 5f": 86, "Te 5p": 7, "Sc 3d": 3, "Pu 6d": 2, "the rest": 1}, "shares_of_the_highest_filled_state_percent": {"Te 5p": 66, "Pu 5f": 29, "Sc 3d": 2, "Pu 6d": 1, "the rest": 2}, "shares_of_the_lowest_empty_state_percent": {"Pu 5f": 93, "Pu 6d": 3, "Te 5p": 2, "Sc 3d": 1, "the rest": 1}}, "ground_state": {"method": "r²SCAN+rVV10", "program": "our DFT code", "energy_above_hull_meV_per_atom": 17, "magnetic_order": "antiferromagnetic"}, "notes_on_the_results": {"notes": ["Part of Pu 6d lies far down, among the s bands, which pull its lower mark down to −10.7 eV, and can pull its centre too, which comes out at −3.81 eV, so neither is given as a value.", "Part of Sc 3d lies far down, among the s bands, which pull its lower mark down to −6.4 eV, so that isn't given as a value.", "The remaining notes are on the crystal's structure and ground state.", "The ground state's moments on plutonium are the spins alone, without the orbital moments that spin–orbit coupling brings. The real moments on plutonium, and their order, may be quite different, or they may vanish.", "The ground state's band edges weren't searched for again with spin–orbit coupling, so its gap with that may be too wide."]}, "run_times": {"this_property": ["Our DFT code, r²SCAN+rVV10 single point with density of states (24 atoms, 36 k-points, 288-point k-mesh for the density of states, spin-polarised): 3.2 min on 16 vCPUs (Intel Xeon)."]}}